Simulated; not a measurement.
{"formula": "Ta2FeRu5B2", "space_group": "P4/mbm", "property": "magnetic ground state among collinear orders", "method": {"name": "r²SCAN", "program": "dft", "known_error": "On metals of V to Ni other than oxides and halides in our tests, it told rightly whether a magnet has a net moment or is an antiferromagnet in 82 of 96, made strong magnets' net moments 14% too large on average, and gave moments to 13 of 22 that have no magnetic order. Its competing phases and elements may have used any of our builds. Put on one zero, their energies agreed within 0.13 meV per atom in nine of ten, but about one magnetic run in fifty ended in another state."}, "notes": ["The moments are spins alone, and a site's is that within a sphere whose radius is about 0.4 of its atom's shortest bond.", "A label such as Ru2 counts that element's sites, in the structure's order.", "The values with spin–orbit coupling rest on a further run, with no atom moved and the spins started along c. All the others leave it out.", "Plain r²SCAN's moments in the antiferromagnetic metals that we tested were about right where the measured ones are large, but 1 to 2 μB too high where those are about 2 μB or less. Plain r²SCAN also gives moments, small or large, to many metals that have no magnetic order."], "caution": "Some of these results are doubtful; see the notes after them.", "structure": {"cell": {"a": 9.202, "c": 2.99}, "sites": [["Ta", "4g", 0.1767, 0.6767, 0], ["Fe", "2a", 0, 0, 0], ["Ru", "2c", 0, 0.5, 0.5], ["Ru", "8j", 0.0716, 0.2139, 0.5], ["B", "4g", 0.375, 0.875, 0]], "relaxed_in": "r²SCAN", "starting_structure": "a calculated one from the Alexandria database"}, "values": {"magnetic_order": "antiferromagnetic", "kind_of_order_is_decided_in_this_method": true, "net_moment_μB_per_formula_unit": 0.0, "site_moments_μB": {"Fe": [3.23, -3.23], "Ru2": [0.18, -0.18]}, "with_spin_orbit": {"sizes_of_spin_moments_μB": {"Fe": 3.23, "Ru": {"from": 0.0, "to": 0.18}}}, "without_it_on_the_same_k_points": {"sizes_of_spin_moments_μB": {"Fe": 3.23, "Ru": {"from": 0.0, "to": 0.18}}}, "list_of_orders": [{"order": "the ground state's order (spins opposed in none of the Fe–Fe pairs at 2.99 Å and all at 6.51 Å)", "energy_meV_per_magnetic_atom": -43}, {"order": "spins opposed in none of the Fe–Fe pairs at 2.99 Å and half at 6.51 Å", "energy_meV_per_magnetic_atom": -23}, {"order": "spins opposed in all of the Fe–Fe pairs at 2.99 Å and all at 6.51 Å", "energy_meV_per_magnetic_atom": -4.9}, {"order": "parallel spins", "energy_meV_per_magnetic_atom": 0}]}, "ground_state": {"method": "r²SCAN", "program": "dft", "energy_above_hull_meV_per_atom": 0}, "notes_on_the_results": {"notes": ["By their coarse meshes of k-points, the list's energies can be several meV off.", "Spins are parallel out to 5.98 Å, and opposed in all of the Fe–Fe pairs at 6.51 Å and in all at 7.16 Å. The spins form alternating (100) layers, 4.6 Å apart.", "This is the lowest state found from nine collinear starts. The list's distances and energies, per Fe, are from rougher runs with fewer k-points, on the structure relaxed from parallel spins. With the two compared states relaxed and with the full k-points, this state lies 43 meV per Fe below parallel spins. The list leaves out further states, from +11.7 up."]}}